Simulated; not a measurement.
{"formula": "CsGeVI6", "space_group": "C2", "property": "refractive index and optical absorption", "method": {"name": "r²SCAN+U+rVV10 by independent particles, moved to HSE06's gap, without excitons, local fields, phonons or spin–orbit coupling", "program": "dft", "known_error": "We have no test on magnets, and in our tests on 54 other crystals with direct gaps over 1.2 eV, it missed the refractive index measured below the gap by 3% on average."}, "notes": ["In a magnet one shift for all transitions is crude, and those within an ion's own shell, which colour many such crystals, are missing. If p, d or f levels of I form a band edge, spin–orbit coupling mixes them, which can brighten a weak or forbidden transition, though not one that parity forbids, and can shrink the spread between polarisations.", "Spin–orbit coupling, which is left out, narrows the band gap by an estimated 0.11 eV, and may move the onsets by as much.", "HSE06 can hold up moments and open a false gap in a compound that is really a metal, as many with one d electron or a mixed valence are.", "The onsets share the error of HSE06's gap. In our tests on 44 magnetic insulators of 3d metals, HSE06 missed the measured gap, mostly an edge of absorption, by 0.7 eV on average, and was usually too wide.", "Coordinates of k are in the reciprocal axes of the conventional cell.", "The remaining notes are on the crystal's structure and ground state.", "The crystal's structure is within 0.1 Å of space group P312.", "In our tests on five chlorides and bromides, the gap in r²SCAN with a U was up to 1.5 eV too narrow.", "With spin–orbit coupling a gap in r²SCAN+U+rVV10 is usually too narrow, so it needn't be nearer the real one than the gap without.", "r²SCAN+U+rVV10 can choose the wrong magnetic order, or give one to a crystal that really has none.", "With a U, an order of the d orbitals can distort a crystal far more than it really does."], "caution": "Some of these results are doubtful; see the notes after them.", "structure": {"cell": {"a": 7.359, "b": 12.787, "c": 8.614, "beta": 90.03}, "sites": [["Cs", "2a", 0, 0, 0], ["Ge", "2b", 0, 0.3344, 0.5], ["V", "2b", 0, 0.6675, 0.5], ["I", "4c", 0.1389, 0.509, 0.6891], ["I", "4c", 0.1654, 0.8163, 0.6881], ["I", "4c", 0.1942, 0.1759, 0.6896]], "relaxed_in": "r²SCAN+U+rVV10 (U = 1 eV on V)", "starting_structure": "a calculated one from the Alexandria database"}, "values": {"refractive_index_at_long_wavelengths": 2.44, "electronic_permittivity": 5.97, "refractive_index_at_589_nm": 2.36, "refractive_index_at_589_nm_by_polarisation": {"at 22° from c": 2.33, "at 22° from a": 2.37, "along b": 2.39}, "birefringence_at_long_wavelengths": 0.436, "birefringence_at_589_nm": 0.061, "abbe_number": null, "onset_of_direct_absorption_at_1_per_μm_eV": 0.66, "onset_above_band_gap_eV": 0.05, "onset_of_direct_absorption_at_10_per_μm_eV": 2.55, "direct_absorption_at_589_nm_per_μm": 1.1, "efficiency_of_an_ideal_solar_cell_0.5_μm_thick_by_direct_absorption_percent": 15.3}, "ground_state": {"method": "r²SCAN+U+rVV10", "program": "dft", "energy_above_hull_meV_per_atom": 95, "magnetic_order": "ferromagnetic", "kind_of_order_is_decided_in_this_method": false}, "notes_on_the_results": {"notes": ["Every transition is moved up by 0.24 eV, which makes the least direct gap 0.66 eV, as in HSE06. The band gap in HSE06 is 0.61 eV, and without phonons nothing is absorbed between the two.", "The transition across r²SCAN+U+rVV10's least direct gap, at a point near k = (0.24, 0, 0.47), is weak: its Kane energy 2|p|²/m is 0.15 eV, as a mean over polarisations. The first transition at that point whose mean Kane energy is 1 eV or more lies 2.69 eV higher.", "Some polarisation reaches 1 per μm at 0.66 eV, and at 1.48 eV all of them do, a spread of 0.81 eV. The first polarisation lies at 3° from a and the last at 5° from c, 81° apart. In between, the strongest absorption falls back to 0.29 per μm, at 1.28 eV.", "Up to 8 eV, the mean ε₂, smoothed by 0.1 eV, has peaks of 3.6 at 0.8 eV, 0.83 at 1.5 eV, 7.0 at 4.1 eV and 7.0 at 4.7 eV.", "Light of 589 nm lies above the direct gap, so the index there is the real part of a complex one, which we haven't tested and which can change fast with the wavelength. The mean index rises by 0.3603 from 656 to 486 nm, for an Abbe number of 3.8, which doesn't count, since the crystal absorbs at or near those wavelengths.", "Sunlight (AM1.5G) offers 61.9 mA/cm² above the band gap of 0.61 eV, of which a film 500 nm thick on a mirror, with no reflection at its front, absorbs 49.8 by direct transitions. With only the radiative loss of a perfect absorber with that gap, a film's efficiency would be 15.3%.", "Where absorption is strong near so narrow a direct gap, a small error in that gap changes the index greatly, even at long wavelengths. So the index, the permittivity and any birefringence may be far off.", "The remaining notes are on the crystal's structure and ground state.", "The crystal's relaxation began in space group P312 with 9 atoms in the primitive cell, and didn't keep that symmetry.", "The magnetic order is undecided, since the lowest states are too close to rank with confidence."]}, "run_times": {"this_property": ["HSE06 single point with band energies, 2 runs (9 atoms, 3×3×3 k-mesh, bands at 7 k-points, spin-polarised): 80 s to 2.4 min each on 16 vCPUs.", "PBEsol+U single point, 2 runs (9 atoms, 8 k-points, spin-polarised): 12 to 15 s each on 4 vCPUs (Intel Xeon).", "PBEsol+U search for the lowest filling of the orbitals (9 atoms, 8 k-points, spin-polarised, light settings): 18 s on 4 vCPUs (Intel Xeon).", "r²SCAN+U+rVV10 single point with independent-particle optics (9 atoms, 192 k-points, 142 bands, k·p interpolation between the k-points, spin-polarised): 1.8 min on 16 vCPUs (AMD EPYC).", "r²SCAN+U+rVV10 single point with independent-particle optics (9 atoms, 192 k-points, 1 k-point for the optics, 19 empty bands, spin-polarised): 3.1 min on 16 vCPUs (Intel Xeon).", "Together these used 2.3 vCPU-hours."]}}